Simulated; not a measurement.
{"formula": "Na3Cd2CoO6", "space_group": "C2/m", "property": "relaxed structure and formation energy", "method": {"name": "r²SCAN+U (U = 2.3 eV on Co)", "program": "dft", "known_error": "On oxides and halides with a U in our tests, it missed measured formation enthalpies by 0.03 eV per atom and volumes by 1% on average. Its competing phases and elements may have used any of our builds. Put on one zero, their energies agreed within 0.13 meV per atom in nine of ten, but about one magnetic run in fifty ended in another state."}, "notes": ["A learned potential took the relaxation's first steps, and DFT finished it. No distortion of lower symmetry was looked for, except any that an order of spins or orbitals brings, so the crystal may be unstable against one.", "The hull is built from a list of measured and predicted phases of these elements, in the same method. Most of those were relaxed by a learned potential and then loosely by DFT, which in a few left the potential's cell as it was.", "The energies of the metals with a U, and of O₂, F₂ and Cl₂, each have a shift that is fitted to measured formation enthalpies.", "A label such as Na1 counts that element's sites, in the structure's order.", "The formation energy is relative to bcc Na, hcp Cd, Co's fitted energy and O₂'s fitted energy.", "Our list of phases has no other structure of this formula, so none was compared.", "Its gap is called direct or indirect in the zone of the magnetic cell, which is twice as large as the crystal's primitive cell and folds its bands.", "In our tests on oxides, the gap in r²SCAN with a U missed measured ones by 0.5 eV on average, and was about as often too wide as too narrow.", "r²SCAN+U can choose the wrong magnetic order, or give one to a crystal that really has none."], "caution": "Some of these results are doubtful; see the notes after them.", "values": {"formation_energy_eV_per_atom": -1.313, "energy_above_hull_meV_per_atom": 66, "band_gap_eV": 0.12, "gap_is_direct": false, "least_direct_gap_eV": 0.19, "density_g_per_cm3": 5.28, "volume_Å3_per_atom": 11.76, "magnetic_order": "antiferromagnetic", "kind_of_order_is_decided_in_this_method": true, "net_moment_μB_per_formula_unit": 0.0, "dimensions_of_bonding": 3, "is_polar": false, "nearest_neighbours_Å": {"Co–O": 1.91, "Cd–O": 2.24, "Na–O": 2.3}, "neighbours": {"Na1": "6 O (4 at 2.30 and 2 at 2.72 Å) [NaO₆ octahedron, uneven bonds, angles 72 to 108°]", "Na2": "6 O (4 at 2.33 and 2 at 2.61 Å) [NaO₆ octahedron, uneven bonds, angles 72 to 101°]", "Cd": "6 O (4 at 2.24 and 2 at 2.36 Å) [CdO₆ octahedron, angles 72 to 100°]", "Co": "6 O (4 at 1.91 and 2 at 1.92 Å) [CoO₆ octahedron]", "O1": "1 Co at 1.92 Å, 2 Cd at 2.24 Å and 3 Na (2 at 2.33 and 1 at 2.72 Å)", "O2": "1 Co at 1.91 Å, 2 Cd at 2.24 and 2.36 Å and 3 Na (1 at 2.30, 1 at 2.33 and 1 at 2.61 Å)"}, "shortest_distances_of_other_pairs_Å": {"Na–Na": 3.11, "Cd–Co": 3.14, "Cd–Cd": 3.19, "Na–Co": 3.21, "Na–Cd": 3.21}, "lowest_mixture_of_other_formulas": [{"formula": "Na4CoO4", "space_group": "P-1", "share_of_atoms": 0.375, "formation_energy_eV_per_atom": -1.494, "structure_is_by_analogy": true}, {"formula": "CdO", "space_group": "Fm-3m", "share_of_atoms": 0.333, "formation_energy_eV_per_atom": -1.331, "structure_is_from": "the Materials Project"}, {"formula": "NaCoO2", "space_group": "R-3m", "share_of_atoms": 0.167, "formation_energy_eV_per_atom": -1.532, "structure_is_from": "the Materials Project"}, {"formula": "NaO2", "space_group": "Pnnm", "share_of_atoms": 0.125, "formation_energy_eV_per_atom": -0.954, "structure_is_from": "the Materials Project"}], "energy_above_that_mixture_meV_per_atom": 66}, "structure": {"cell": {"a": 5.619, "b": 9.472, "c": 5.665, "beta": 110.58}, "sites": [["Na", "2a", 0, 0, 0], ["Na", "4g", 0, 0.3359, 0], ["Cd", "4h", 0, 0.1683, 0.5], ["Co", "2d", 0, 0.5, 0.5], ["O", "4i", 0.2813, 0, 0.6954], ["O", "8j", 0.2085, 0.357, 0.7124]], "relaxed_in": "r²SCAN+U (U = 2.3 eV on Co)", "before_relaxation": {"source": "a calculated one from the Alexandria database", "space_group": "C2/m", "cell": {"a": 5.623, "b": 9.727, "c": 5.734, "beta": 109.54}, "sites": [["Na", "2a", 0, 0, 0], ["Na", "4g", 0, 0.335, 0], ["Cd", "4h", 0, 0.168, 0.5], ["Co", "2d", 0, 0.5, 0.5], ["O", "4i", 0.2928, 0, 0.6991], ["O", "8j", 0.2135, 0.3581, 0.7113]]}}, "notes_on_the_results": {"notes": ["Through its 6 O, each Na shares edges with 6 Na, 4 Cd and 2 Co, and corners with 4 Cd and 2 Co. Through its 6 O, Cd shares edges with 6 Na, 3 Cd and 3 Co, and corners with 6 Na. Through its 6 O, Co shares edges with 6 Na and 6 Cd, and corners with 6 Na.", "Occupations of the d shells' natural orbitals, out of 1 for each spin, with U = 2.3 eV on Co: Co, majority 1.00 × 2, 0.99, 0.56, 0.55 and minority 0.99, 0.98, 0.40 × 2, 0.16.", "The electrons with a U may settle in several states, and this is the lowest that a search found in this cell."]}, "run_times": {"relaxation_and_ground_state": ["The learned potential PET-OMat, first guess at the structure, which DFT may not use (12 atoms): 7 s on 4 vCPUs (AMD EPYC).", "r²SCAN+U single point, 18 runs (12 atoms, spin-polarised): from 20 s to 65 s (both of those: 4×4×4 k-mesh) on 4 vCPUs (Intel Xeon), summing to 11 min.", "r²SCAN+U single point, 29 runs: from 9 s (24 atoms, 24 k-points, spin-polarised, light settings) to 3.0 min (24 atoms, 360 k-points, spin-polarised) on 16 vCPUs (Intel Xeon), summing to 18 min.", "r²SCAN+U search for the lowest filling of the orbitals, 4 runs (spin-polarised, light settings): from 3.2 min to 11 min (both of those: 12 atoms, 3×3×3 k-mesh) on 4 vCPUs (Intel Xeon), summing to 28 min.", "r²SCAN+U relaxation, 9 runs (spin-polarised): from 72 s (12 atoms, 5×5×5 k-mesh, 9 steps) to 5.0 min (12 atoms, 256 k-points, 16 steps) on 16 vCPUs (Intel Xeon), summing to 21 min.", "r²SCAN+U single point with band energies, 3 runs (24 atoms, 360 k-points, spin-polarised): from 85 s (bands at 30 k-points) to 3.2 min (bands at 276 k-points) on 16 vCPUs (Intel Xeon), summing to 7.3 min.", "Together these used 15 vCPU-hours."]}}